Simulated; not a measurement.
{"material": "amorphous Zn₆₉W₁₇Ga₁₄ oxide", "nominal_atomic_percent": {"Ga": 5.81, "O": 58.51, "W": 7.05, "Zn": 28.63}, "how_its_cells_were_made": "The learned potential PET-MAD-S 1.6 cooled 6 melts of about 101 atoms (starting temperature 2200 to 2500 K) at 47 to 56 K/ps, with its pressure corrected to DFT's, to 45% of their starting temperature, and then to 300 K in a few ps. VASP, in r²SCAN+rVV10 without spin, then relaxed each glass's atoms and volume at 0 K. Springs kept the hot anions from pairing. So fast a quench leaves more disorder than a real glass has, and the composition may really crystallise or unmix.", "cell": "Number 2 of 6. One cell's values scatter about the glass's.", "atoms_in_the_cell": {"Ga": 6, "O": 59, "W": 7, "Zn": 29}, "structure": {"method": "A learned potential's quench, last relaxed in r²SCAN+rVV10 by our DFT code.", "cubic_cell_side_angstrom": 10.851, "positions_angstrom": {"Ga": [[6.57, 5.97, 0.66], [8.89, 9.14, 6.68], [8.07, 4.65, 4.71], [10.83, 4.07, 4.23], [5.35, 8.64, 1.48], [0.85, 1.04, 3.23]], "O": [[0.39, 4.21, 7.92], [2.91, 3.76, 1.37], [0.79, 5.27, 3.11], [9.05, 4.36, 3.17], [3.32, 3.93, 7.74], [8.2, 5.53, 7.99], [4.56, 1.46, 7.09], [5.98, 4.59, 10.36], [1.4, 0.28, 4.87], [7.02, 0.83, 6.4], [1.77, 1.56, 7.29], [5.58, 10.48, 3.99], [0.22, 7.03, 9.57], [8.4, 10.06, 8.21], [0.61, 7.62, 4.44], [6.09, 5.13, 2.26], [3.85, 9.32, 0.75], [2.94, 8.44, 9.04], [0.87, 9.8, 7.4], [3.19, 6.15, 3.95], [6.05, 3.62, 7.73], [10.63, 7.51, 2.01], [10.77, 10.48, 2.45], [9.98, 1.47, 6.77], [7.24, 8.46, 6.13], [7.92, 3.17, 5.82], [2.57, 8.62, 3.15], [7.41, 0.67, 9.79], [10.56, 0.57, 9.55], [2.4, 0.99, 2.29], [7.91, 2.81, 0.88], [9.72, 10.18, 5.4], [8.37, 8.69, 3.19], [10.42, 1.71, 1.05], [1.21, 9.74, 0.24], [1.8, 3.04, 9.91], [10.53, 2.29, 3.86], [6.7, 9.77, 0.8], [5.6, 9.53, 8.93], [8.92, 3.02, 8.95], [5.32, 1.82, 1.67], [5.35, 2.91, 4.84], [7.77, 1.25, 3.47], [9.84, 5.02, 5.54], [0.06, 4.58, 0.49], [5.45, 7.9, 3.18], [3.76, 1.08, 10.05], [7.81, 7.97, 9.56], [9.16, 9.75, 0.28], [1.55, 3.89, 5.36], [2.96, 5.51, 9.91], [2.18, 6.68, 1.27], [8.34, 6.36, 0.78], [4.26, 9.2, 6.12], [5.14, 6.47, 7.75], [1.76, 6.39, 6.87], [9.93, 7.75, 7.22], [6.78, 5.92, 4.96], [5.36, 7.25, 0.28]], "W": [[5.94, 2.36, 6.45], [0.66, 0.45, 6.5], [1.89, 4.42, 0.09], [7.19, 9.63, 9.68], [1.78, 6.88, 3.13], [1.82, 4.59, 6.99], [10.59, 10.84, 0.36]], "Zn": [[7.12, 7.73, 4.29], [9.84, 5.63, 1.84], [8.96, 2.44, 2.48], [10.29, 9.1, 3.75], [9.64, 3.14, 10.71], [6.86, 6.54, 6.99], [1.13, 8.07, 8.26], [9.31, 6.8, 8.92], [3.48, 1.81, 0.95], [3.2, 1.99, 8.51], [7.38, 4.13, 9.14], [6.09, 3.53, 1.31], [6.79, 1.16, 0.62], [3.48, 7.35, 10.6], [2.44, 10.0, 1.83], [8.91, 1.14, 8.49], [4.69, 5.02, 8.85], [4.17, 8.04, 7.57], [4.11, 9.09, 4.25], [8.8, 8.13, 1.38], [10.72, 6.7, 5.91], [5.93, 10.06, 6.06], [3.66, 10.09, 9.76], [7.37, 10.28, 3.17], [0.66, 7.75, 0.34], [5.64, 1.5, 3.54], [5.09, 5.92, 3.62], [8.71, 1.27, 5.22], [9.31, 3.97, 7.25]]}}, "density": {"method": "The volume that VASP's r²SCAN+rVV10 gave after the learned potential's quench.", "known_error": "It was 4% from the measured density (root mean square) in 45 oxide glasses and dense films.", "g_per_cm3": 5.91}, "thermal_conductivity": {"method": "Calculated by the harmonic theory of Allen and Feldman, in r²SCAN+rVV10 without spin, by our plane-wave PAW DFT code. That relaxed the cell's atoms again at its volume, to 0.003 eV/Å, and found its force constants by perturbation theory, at 500 eV and Γ. They were interpolated to 4×4×4 wavevectors, with the long-ranged forces of the Born charges. A mode's diffusivity sums its couplings to the others by the heat flux, and we gave that sum's delta function a Gaussian's standard deviation of 0.94 meV, which is four spacings of the lower half of the modes. The modes have Bose–Einstein statistics, and the structure is frozen at every temperature. Anharmonicity, the long free paths of sound waves, any electrons' heat and a film's interfaces are left out.", "known_error": "It usually reads low, and it failed its check on films. For about 55 bulk oxide glasses at room temperature, it gave a median 0.8 of the measured value, and 0.65 to 1.1 for eight in ten. About a quarter of those were measured as diffusivities, which we multiplied by our own heat capacities. For 19 oxide and nitride films the median was 0.8 too, but that range was 0.5 to 1.6, and it predicted the changes between one laboratory's films no better than assuming none. In–Zn and In–Ga–Zn oxides read 0.45 to 0.75, and no oxide of Hf or Zr could be checked. Other temperatures are nearly unchecked, and the cold values can be much lower still, as Si₃N₄'s was at 100 K.", "at_300_k_w_per_m_k": 0.601, "along_x_y_and_z_at_300_k_w_per_m_k": [0.566, 0.636, 0.601], "by_temperature_w_per_m_k": {"100 K": 0.369, "150 K": 0.466, "200 K": 0.529, "250 K": 0.571, "300 K": 0.601, "400 K": 0.638, "500 K": 0.659, "600 K": 0.671}}, "dielectric_response": {"method": "Perturbation theory in r²SCAN+rVV10 by our DFT code, on a shifted 2×2×2 mesh, with the ions' part from the harmonic modes at Γ. One soft mode can dominate that part in a cell.", "known_error": "These weren't themselves checked against measurements. In 356 oxide cells both constants were a median 2% above those of a method in VASP, whose static constant erred by about 25% against measured oxides. That one was 1.6 to 1.8 times too high for five of nine films with much La or Zr, and only 0.4 to 0.6 of the four highest measured constants, those of Nb₂O₅, SrTa₂O₆, LaLuO₃ and a bismuth borate.", "electronic_dielectric_constant": 3.91, "static_dielectric_constant": 13.1, "mean_born_charges_e": {"Ga": 2.9, "O": -1.96, "W": 4.97, "Zn": 2.18}}, "run_times": ["r²SCAN+rVV10 relaxation, perturbation theory with a field and Allen–Feldman sums in our DFT code (101 atoms): 498 s on 16 vCPUs (AMD EPYC)."]}